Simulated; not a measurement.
{"formula": "Cs2AgBiCl6", "space_group": "Fm-3m", "property": "the band gap in LAK, TASK, mTASK or HLE17, semilocal stand-ins for a hybrid", "method": {"name": "a meta-GGA made for gaps, starting from the crystal as relaxed in r²SCAN+rVV10", "program": "VASP 6.6.1", "settings": {"functional": "mTASK"}, "run_in": "mTASK", "in_general": "Each meta-GGA is self-consistent on the ground state's structure and magnetic order, without spin–orbit coupling. In our tests against measured gaps, mean errors for s–p semiconductors and wide-gap insulators were: TASK +0.1 and −0.5 eV, mTASK +0.4 and +0.5, LAK −0.2 and −2.4, HLE17 −0.3 and −1.7, and r²SCAN −0.6 and −2.5. All were low for oxides with empty d shells, and TASK averaged −0.7 in oxides and fluorides. VASP gives the levels, and our own scripts find the band edges. Any check in GPAW calls Libxc through a wrapper of our own for LAK and HLE17, and makes some of its PAW files afresh.", "caveats": ["With Tl, Pb or Bi, mTASK's gaps lay 1.0 eV over the measured ones on average in our six tests, partly for want of spin–orbit coupling."]}, "notes": ["With Tl, Pb or Bi, mTASK's gaps lay 1.0 eV over the measured ones on average in our six tests, partly for want of spin–orbit coupling."], "values": {"band_gap_in_mTASK_in_eV": 2.91, "excess_of_the_least_direct_gap_over_the_band_gap_in_mTASK_in_eV": 1.02}, "structure": {"cell": {"a": 10.719}, "sites": [["Cs", "8c", 0.25, 0.25, 0.25], ["Ag", "4a", 0, 0, 0], ["Bi", "4b", 0.5, 0.5, 0.5], ["Cl", "24e", 0.2486, 0, 0]], "relaxed_in": "r²SCAN+rVV10", "starting_structure": "a measured one from the Crystallography Open Database"}, "notes_on_the_results": {"notes": ["Band gap in mTASK, by VASP, on the structure that r²SCAN+rVV10 gave: 2.91 eV, indirect, from X to L. The least direct gap is 3.93 eV, at a point near k = (0.78, 0.44, 0.22). Here k is in the reciprocal axes of the conventional cell.", "Band gap in r²SCAN+rVV10 itself, by our DFT code in the ground state: 2.13 eV, indirect, from X to L."]}, "run_times": {"this_calculation": ["VASP, mTASK ground state and band-edge search (10 atoms, 3×3×3 k-mesh): 4.0 min on 16 vCPUs (Intel Xeon)."]}}